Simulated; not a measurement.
{"formula": "Cu5ZnSb", "space_group": "P4/mmm", "property": "relaxed structure and formation energy", "method": {"name": "r²SCAN", "program": "dft", "known_error": "On alloys and other crystals with few anions or none in our tests, it missed measured formation enthalpies by 0.05 eV per atom and volumes by 1.5% on average. Its competing phases and elements may have used any of our builds. Put on one zero, their energies agreed within 0.13 meV per atom in nine of ten, but about one magnetic run in fifty ended in another state."}, "notes": ["A learned potential took the relaxation's first steps, and DFT finished it. No distortion of lower symmetry was looked for, except any that an order of spins or orbitals brings, so the crystal may be unstable against one.", "The values with spin–orbit coupling rest on a further run, with no atom moved. All the others leave it out.", "The hull is built from a list of measured and predicted phases of these elements, in the same method. Most of those were relaxed by a learned potential and then loosely by DFT, which in a few left the potential's cell as it was.", "In our tests the cohesive energies of 22 transition metals missed by 0.4 eV per atom on average, and a compound carries its elements' errors in proportion.", "The states at the Fermi level are averaged over about 0.1 eV.", "A label such as Cu1 counts that element's sites, in the structure's order.", "The formation energy is relative to fcc Cu, hcp Zn and rhombohedral Sb.", "Our list of phases has no other structure of this formula, so none was compared."], "structure": {"cell": {"a": 3.576, "c": 7.772}, "sites": [["Cu", "1a", 0, 0, 0], ["Cu", "4i", 0, 0.5, 0.2388], ["Zn", "1c", 0.5, 0.5, 0], ["Sb", "1b", 0, 0, 0.5]], "relaxed_in": "r²SCAN", "before_relaxation": {"source": "a calculated one from the Alexandria database", "space_group": "P4/mmm", "cell": {"a": 3.658, "c": 7.726}, "sites": [["Cu", "1a", 0, 0, 0], ["Cu", "4i", 0, 0.5, 0.2391], ["Zn", "1c", 0.5, 0.5, 0], ["Sb", "1b", 0, 0, 0.5]]}}, "values": {"formation_energy_eV_per_atom": 0.049, "energy_above_hull_meV_per_atom": 92, "cohesive_energy_eV_per_atom": 3.31, "band_gap_eV": 0.0, "states_at_fermi_level_per_eV_per_atom": 0.34, "unenhanced_sommerfeld_coefficient_mJ_per_K2_per_mol_of_atoms": 0.81, "density_g_per_cm3": 8.44, "volume_Å3_per_atom": 14.19, "magnetic_order": "none", "formation_energy_with_spin_orbit_eV_per_atom": 0.05, "band_gap_with_spin_orbit_eV": 0.0, "states_at_fermi_level_with_spin_orbit_per_eV_per_atom": 0.34, "dimensions_of_bonding": 3, "is_polar": false, "nearest_neighbours_Å": {"Cu–Cu": 2.53, "Cu–Zn": 2.53, "Cu–Sb": 2.71}, "neighbours": {"Cu1": "4 Zn at 2.53 Å and 8 Cu at 2.58 Å [cuboctahedron]", "Cu2": "6 Cu (4 at 2.53 and 2 at 2.58 Å), 2 Zn at 2.58 Å and 2 Sb at 2.71 Å", "Zn": "12 Cu (4 at 2.53 and 8 at 2.58 Å) [cuboctahedron]", "Sb": "8 Cu at 2.71 Å"}, "shortest_distances_of_other_pairs_Å": {"Zn–Zn": 3.58, "Sb–Sb": 3.58}, "lowest_mixture_of_other_formulas": [{"formula": "Cu3Zn", "space_group": "Pm-3m", "share_of_atoms": 0.571, "formation_energy_eV_per_atom": -0.076, "structure_is_by_analogy": true}, {"formula": "Cu", "share_of_atoms": 0.286}, {"formula": "Sb", "share_of_atoms": 0.143}], "energy_above_that_mixture_meV_per_atom": 92}, "notes_on_the_results": {"notes": ["No lower state came from starting with parallel spins."]}, "run_times": {"relaxation_and_ground_state": ["The learned potential PET-MAD, first guess at the structure, which DFT may not use (7 atoms): 11 s on 4 vCPUs (AMD EPYC).", "r²SCAN single point, 5 runs (7 atoms): from 9 s (294 k-points, light settings) to 19 s (968 k-points) on 4 vCPUs (Intel Xeon), summing to 66 s.", "r²SCAN relaxation (7 atoms, 384 k-points, 4 steps): 19 s on 4 vCPUs (Intel Xeon).", "r²SCAN single point with band energies (7 atoms, 432 k-points, bands at 205 k-points): 30 s on 4 vCPUs (Intel Xeon).", "r²SCAN single point with density of states (7 atoms, 216 k-points, 1,728-point k-mesh for the density of states): 22 s on 4 vCPUs (Intel Xeon).", "r²SCAN+SOC single point with density of states (7 atoms, 216 k-points, 1,728-point k-mesh for the density of states): 35 s on 16 vCPUs (Intel Xeon).", "Together these used 19 vCPU-minutes."]}}